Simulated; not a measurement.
{"reaction": "MoO2H2 → MoO2H + H", "what": "Loss of H from dihydridodioxomolybdenum as a radical, in the gas", "about": "Each species is calculated as one uncharged molecule in vacuum, in its lowest form found, whatever its form in a real solid, liquid or vapour. Molecules are chosen to fill series, and some have never been made.", "series": ["Loss of H from MO2H2 as a radical, in the gas", "Loss of X from MoO2X2 as a radical, in the gas"], "method": {"program": "The DFT code, in Gaussian basis sets, with all electrons and scalar relativity (X2C).", "structures": "Shapes, conformers and spins were searched with the learned potential OrbMol-v2. The lowest few of each spin were then relaxed in PBE0-D3(BJ), which also gave the harmonic vibrations. That used x2c-TZVPPall on C and H, and the energies' basis on other atoms.", "energies": "Single points on those structures, each with a search for lower electronic states, in x2c-TZVPPall (quadruple zeta from K on) with added diffuse functions, and with no counterpoise correction. Open shells are unrestricted, and so is a singlet where that lowers it. Each species has the spin that is lowest in ωB97M-V, which is the main method. ωB97M(2) is a double hybrid. Its second-order term can fail badly for a partly filled d shell, above all in the first row.", "CCSD(T)": "On restricted Hartree–Fock orbitals, in x2c-TZVPPall, plus MP2's change on going to x2c-QZVPPall with added diffuse functions. Hf to Hg instead have cc-pwCVTZ-PP and cc-pwCVQZ-PP, with core potentials. The valence is correlated, with any shells just under it, and the rest is frozen. It isn't extrapolated to a complete basis.", "thermal_terms": "An ideal gas at 1 bar, of rigid rotors with PBE0-D3(BJ)'s unscaled harmonic vibrations. The entropy of modes under about 100 cm⁻¹ is damped by Grimme's formula. Only one conformer counts, so entropies and free energies of floppy molecules are rough. All the methods share these terms, and the spin–orbit shift.", "charges_and_bond_orders": "Intrinsic charges and spin populations come from the DFT code's own form of intrinsic atomic orbitals, and bond orders are Wiberg–Mayer indices in similar orbitals.", "spin_orbit_coupling": "Its shift is that of self-consistent two-component PBE0, in a triple-zeta basis with spin–orbit core potentials on heavy atoms. A light degenerate radical has its first-order lowering instead, and a free F, Cl or Br atom has its hydride's shift plus that lowering (an atom's from the DFT code's built-in PBE atom)."}, "check_against_measurements": "This reaction counts as unchecked, as the check had too few cases like it. On 30 measured transition metals' bond enthalpies (nearly all to F, Cl or methyl, and none of them to Zr or Hf), ωB97M-V is off by a mean of 18 kJ/mol (4.8%), and passes the marks that were set beforehand.", "check_of_the_search": "Of 139 random reactions that were searched again, with 2.5 times the effort and other random starts, 0 of 263 species and 2 of 32 saddles came out over 4 kJ/mol lower. The largest fall in a barrier was 41 kJ/mol (13%). The reaction enthalpies moved by a mean of 0.1 kJ/mol (0.04%). That leaves out 1 whose repeat hadn't ended.", "products_less_reactants": {"enthalpy_at_298_K_kJ_per_mol": {"ωB97M-V": 294.9, "PBE0-D3(BJ)": 286.8, "r²SCAN-D4": 295.8, "ωB97M(2)": 299.0, "CCSD(T)": 300.6}, "agreement": "The 5 values agree on its sign. They span 14 kJ/mol, or 5% of ωB97M-V's.", "its_parts_kJ_per_mol": {"ωB97M-V electronic energy": 309.8, "spin–orbit shift": -0.2, "PBE0-D3(BJ) zero-point energy": -20.4, "heating to 298 K": 5.7}, "PBE0-D3(BJ)_entropy_at_298_K_J_per_mol_K": 123, "ωB97M-V_Gibbs_energy_at_1_bar_kJ_per_mol": {"298 K": 258, "500 K": 233, "700 K": 206}, "D3(BJ)_dispersion's_part_of_PBE0's_value_kJ_per_mol": 1.8}, "the_broken_bond_in_PBE0-D3(BJ)": {"ligand": "H", "distances_Å": {"Mo–H": 1.718}, "bond_order": 0.77, "relaxed_force_constant_N_per_m": 214, "ligand's_intrinsic_charge_e": -0.26, "ligand's_Bader_charge_e": -0.36, "electronic_energy_to_part_the_unrelaxed_fragments_kJ_per_mol": 303, "their_relaxation_afterwards_kJ_per_mol": {"the rest": -1, "the ligand": 0}}, "ceilings_on_the_rate": {"method": "A rough ceiling, as no path was searched: the equilibrium constant, times the rate at which the two products would rejoin if every collision of hard spheres 5 Å across did so, and at most kT/h. A barrier to rejoining, a change of spin or the need to line up makes the real rate lower, perhaps by powers of ten. It's the forward rate alone, in the high-pressure limit, so a small molecule at a reactor's pressure can be far slower, and a surface far faster. The rates aren't checked against measurements, and an error of 10 kJ/mol changes one 8-fold at 300 °C. The methods share their entropies, whose error can be tenfold too, and isn't in the spread.", "200 °C": {"log10_of_the_rate_per_s": {"ωB97M-V": -15.5, "PBE0-D3(BJ)": -14.6, "r²SCAN-D4": -15.6, "ωB97M(2)": -15.9, "CCSD(T)": -16.1}, "spread_across_methods_in_powers_of_ten": 1.5, "in_ωB97M-V": {"set_by": "the products' parting", "ΔH_kJ_per_mol": 297, "log10_of_the_prefactor_of_exp(−ΔH/RT)_per_s": 17.3}}, "300 °C": {"log10_of_the_rate_per_s": {"ωB97M-V": -9.8, "PBE0-D3(BJ)": -9.0, "r²SCAN-D4": -9.9, "ωB97M(2)": -10.2, "CCSD(T)": -10.3}, "spread_across_methods_in_powers_of_ten": 1.3, "in_ωB97M-V": {"set_by": "the products' parting", "ΔH_kJ_per_mol": 298, "log10_of_the_prefactor_of_exp(−ΔH/RT)_per_s": 17.3}}, "400 °C": {"log10_of_the_rate_per_s": {"ωB97M-V": -5.8, "PBE0-D3(BJ)": -5.2, "r²SCAN-D4": -5.9, "ωB97M(2)": -6.1, "CCSD(T)": -6.2}, "spread_across_methods_in_powers_of_ten": 1.1, "in_ωB97M-V": {"set_by": "the products' parting", "ΔH_kJ_per_mol": 298, "log10_of_the_prefactor_of_exp(−ΔH/RT)_per_s": 17.4}}}, "species": [{"species": "MoO2H2", "name": "dihydridodioxomolybdenum", "formula": "H2MoO2", "spin": "singlet", "starts_relaxed": {"by the learned potential": 16, "by DFT, until clearly higher": 3}, "in_PBE0-D3(BJ)": {"bonds_to_the_centre": [{"ligand": "O", "count": 2, "distances_Å": {"Mo–O": 1.66}, "bond_order": 1.92, "relaxed_force_constant_N_per_m": 883, "ligand's_intrinsic_charge_e": -0.47}, {"ligand": "H", "count": 2, "distances_Å": {"Mo–H": 1.718}, "bond_order": 0.77, "relaxed_force_constant_N_per_m": 214, "ligand's_intrinsic_charge_e": -0.26}], "angles_degrees": {"H–Mo–H": [120], "H–Mo–O": [107], "O–Mo–O": [109]}, "centre's_charge_e": {"intrinsic": 1.46, "Bader": 2.28}, "dipole_moment_D": 2.28, "highest_filled_level_eV": -9.55, "orbital_gap_eV": 5.86, "zero_point_energy_kJ_per_mol": 52.9, "entropy_at_298_K_J_per_mol_K": 274, "strongest_harmonic_infrared_bands_[cm⁻¹,km/mol]": [[628, 8], [741, 75], [1046, 235], [1083, 87], [1922, 279]], "atoms_Å": "Mo 0.000 0.000 0.000; O 1.215 -0.899 -0.687; O 0.510 1.574 0.135; H -0.225 -0.595 1.596; H -1.318 -0.007 -1.102"}}, {"species": "MoO2H", "name": "hydridodioxomolybdenum", "formula": "HMoO2", "spin": "doublet", "⟨S²⟩_in_ωB97M-V": 0.753, "starts_relaxed": {"by the learned potential": 16, "by DFT, until clearly higher": 5}, "in_PBE0-D3(BJ)": {"bonds_to_the_centre": [{"ligand": "O", "count": 2, "distances_Å": {"Mo–O": 1.671}, "bond_order": 1.94, "relaxed_force_constant_N_per_m": 828, "ligand's_intrinsic_charge_e": -0.52}, {"ligand": "H", "count": 1, "distances_Å": {"Mo–H": 1.717}, "bond_order": 0.78, "relaxed_force_constant_N_per_m": 209, "ligand's_intrinsic_charge_e": -0.27}], "angles_degrees": {"H–Mo–O": [107], "O–Mo–O": [112]}, "centre's_charge_e": {"intrinsic": 1.31, "Bader": 2.01}, "centre's_intrinsic_spin_population": 0.96, "dipole_moment_D": 3.56, "highest_filled_level_eV": -7.09, "orbital_gap_eV": 3.54, "zero_point_energy_kJ_per_mol": 32.4, "entropy_at_298_K_J_per_mol_K": 283, "strongest_harmonic_infrared_bands_[cm⁻¹,km/mol]": [[474, 50], [644, 5], [1001, 278], [1057, 79], [1911, 156]], "atoms_Å": "Mo 0.000 0.000 0.000; O 1.232 -0.917 -0.659; O 0.453 1.598 0.186; H -0.312 -0.624 1.569"}}, {"species": "H", "name": "hydrogen atom", "formula": "H", "smiles": "[H]", "spin": "doublet", "⟨S²⟩_in_ωB97M-V": 0.75}], "run_times": ["search over shapes, conformers and spins, with the learned potential OrbMol-v2, 2 runs (4 to 5 atoms): 18 to 23 s each on 4 vCPUs (AMD EPYC).", "PBE0-D3(BJ) relaxations and vibrations, in the DFT code, 3 runs (1 to 5 atoms): 4 to 312 s each on 4 vCPUs (AMD EPYC, Intel Xeon).", "single points in four functionals, with PBE0's charges and bond orders, in the DFT code, 3 runs (1 to 5 atoms): 7 to 76 s each on 4 vCPUs (AMD EPYC, Intel Xeon).", "PBE0 single points without and with spin–orbit coupling, in the DFT code, 3 runs (1 to 5 atoms): 3 to 26 s each on 4 vCPUs (AMD EPYC).", "CCSD(T) in a triple-zeta basis, and MP2 in a quadruple-zeta one, in the DFT code, 2 runs (4 to 5 atoms): 14 to 40 s each on 8 vCPUs (AMD EPYC).", "CCSD(T) in a triple-zeta basis, and MP2 in a quadruple-zeta one, in the DFT code (1 atoms): 2 s on 4 vCPUs (AMD EPYC).", "PBE0-D3(BJ) single points of the two unrelaxed fragments, in the DFT code (4 atoms): 7 s on 4 vCPUs (AMD EPYC)."]}